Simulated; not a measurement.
{"formula": "Sr2Rh3AuBi4", "space_group": "P-4m2", "property": "Bader charges", "method": {"name": "r²SCAN+rVV10, with Bader's analysis of the density", "program": "our DFT code", "known_error": "In our tests on over 100 crystals, our DFT code's and VASP's mean charges of an element differed by 0.01 e in the median, and by about 0.3 e at most, in perchlorates, where our DFT code's match a calculation with all the electrons."}, "notes": ["Sites are numbered by element in the order of the structure's list, and are given only where an element's atoms differ by 0.05 e or more.", "A Bader charge is not an oxidation state: in a salt it's usually smaller, and in an alloy it also counts how the atoms share the space.", "Our own script averages the atoms' charges, and gives any maximum of the density on a bond between two like atoms of a non-metal or metalloid to those atoms.", "Electrons between the atoms, as in an electride, count as an atom's unless the density has a maximum there.", "The values leave out spin–orbit coupling."], "structure": {"cell": {"a": 4.836, "c": 10.541}, "sites": [["Sr", "2g", 0, 0.5, 0.2447], ["Rh", "1a", 0, 0, 0], ["Rh", "2g", 0, 0.5, 0.617], ["Au", "1b", 0.5, 0.5, 0], ["Bi", "1c", 0.5, 0.5, 0.5], ["Bi", "1d", 0, 0, 0.5], ["Bi", "2g", 0, 0.5, 0.8676]], "relaxed_in": "r²SCAN+rVV10", "starting_structure": "a calculated one from the Alexandria database"}, "values": {"mean_charges_e": {"Sr": 1.43, "Rh": -0.76, "Au": -0.75, "Bi": 0.05}, "charges_of_unlike_sites_e": {"Rh1": -0.64, "Rh2": -0.82}, "mean_basin_volumes_Å3": {"Sr": 20.1, "Rh": 23.8, "Au": 26.0, "Bi": 27.2}}, "ground_state": {"method": "r²SCAN+rVV10", "program": "our DFT code", "energy_above_hull_meV_per_atom": 92, "magnetic_order": "none"}, "run_times": {"this_property": ["Our DFT code, r²SCAN+rVV10 single point with Bader charges (10 atoms, 384 k-points): 44 s on 4 vCPUs (Intel Xeon)."]}}